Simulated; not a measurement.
{"formula": "MgAg3Al3", "space_group": "R-3", "property": "orbital make-up of the electronic states", "method": {"name": "r²SCAN, with Löwdin's projections of the states", "program": "our DFT code", "known_error": "In our tests on 61 crystals, our DFT code and VASP agreed within 0.05 eV on a centre and 1 point on a share nine times in ten, but another choice of orbitals often changes a share by 10 to 60% of itself, and typically moves a centre by 0.1 eV, or by 0.3 for an early metal's d and 0.7 for a metal's p."}, "notes": ["Our DFT code projects the states on free atoms' orbitals, made orthogonal by Löwdin's method, and our own script averages over energy, so counts and shares are approximate.", "A shell's centre is the mean energy of the middle 80% of its filled states, over all its element's atoms, and its marks are the means around their 10% and 90% points. Its count includes its share of the bonds, so a formally empty shell has one too.", "Energies are from the Fermi level, and states are counted down to −12 eV, or −17 for Al 3p. A shell may have gaps between its marks, so its centre is a mean and needn't be a level. Weight in a distant band can pull a mark far out, and the centre too.", "Densities of states are of both spins, and are converged to about 5%, except beside narrow peaks and in dips. Those at the Fermi level are averaged over about 0.1 eV, so beside a steep edge they take in its tail.", "The rest of the states lies in shells that aren't named, such as most elements' outer s, or in no orbital, as between the atoms. Most metals' empty p shells aren't projected on, so their neighbours' counts and shares take in part of that weight."], "structure": {"cell": {"a": 7.628, "c": 15.736}, "sites": [["Mg", "6c", 0, 0, 0.169], ["Ag", "18f", 0.0017, 0.3152, 0.5501], ["Al", "18f", -0.0007, 0.668, 0.9544]], "relaxed_in": "r²SCAN", "starting_structure": "a calculated one from the Alexandria database"}, "values": {"filled_shells": {"Ag 4d": {"electrons_per_atom": 9.8, "centre_eV": -5.82, "lower_mark_eV": -6.8, "upper_mark_eV": -4.7}, "Al 3p": {"electrons_per_atom": 2.6, "centre_eV": -3.15, "lower_mark_eV": -6.9, "upper_mark_eV": -0.6}}, "states_at_the_fermi_level_per_eV_per_atom": 0.24, "mean_states_per_eV_per_atom_in_ranges_from_the_fermi_level": {"−1.5 to 0 eV": 0.32, "−0.3 to 0 eV": 0.25, "0 to 0.3 eV": 0.26, "0 to 1.5 eV": 0.21}, "shares_at_the_fermi_level_percent": {"Al 3p": 65, "Ag 4d": 9, "the rest": 27}, "states_at_the_fermi_level_per_eV_per_atom_of_its_element": {"Ag 4d": 0.048, "Al 3p": 0.36}}, "ground_state": {"method": "r²SCAN", "program": "our DFT code", "energy_above_hull_meV_per_atom": 50, "magnetic_order": "none"}, "notes_on_the_results": {"notes": ["Within 1.5 eV of the Fermi level the density of states, per eV and atom and averaged over about 0.1 eV, is highest (0.43) at −1.40 eV. Within 1.5 eV of the Fermi level it is lowest (0.17) at +0.90 eV."]}, "run_times": {"this_property": ["Our DFT code, r²SCAN single point with density of states (14 atoms, 6×6×6 k-mesh, 11×11×11 k-mesh for the density of states): 41 s on 16 vCPUs (Intel Xeon)."]}}